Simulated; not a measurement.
{"formula": "Na2YMoO4(PO4)", "space_group": "Ibca", "property": "refractive index and optical absorption", "method": {"name": "r²SCAN by independent particles, moved to HSE06's gap, without excitons, local fields, phonons or spin–orbit coupling", "program": "dft", "known_error": "In our tests on 54 crystals with direct gaps over 1.2 eV, it missed the refractive index measured below the gap by 3% on average, while Abbe numbers were about a quarter too high, and absorption near the edge was often only half the measured."}, "notes": ["The onsets share the error of HSE06's gap. In our tests on 35 oxides of early transition metals to which it gave over 4 eV, HSE06's gap was always wider than the measured one, mostly an edge of absorption, by 1.0 eV on average.", "Coordinates of k are in the reciprocal axes of the conventional cell.", "The remaining notes are on the crystal's structure and ground state.", "In a wide-gap oxide of Ti, V, Nb, Ta, Mo or W, the gap in r²SCAN is typically 0 to 15% below the measured edge of absorption, by our tests."], "structure": {"cell": {"a": 6.89, "b": 12.099, "c": 17.914}, "sites": [["Na", "16f", 0.0089, 0.0515, 0.154], ["Y", "8d", 0.25, 0.3212, 0], ["Mo", "8e", 0, 0.25, 0.3212], ["P", "8d", 0.25, 0.0684, 0], ["O", "16f", 0.0377, 0.1302, 0.7679], ["O", "16f", 0.075, 0.1474, 0.0075], ["O", "16f", 0.2088, 0.2276, 0.378], ["O", "16f", 0.2384, 0.0072, 0.5686]], "relaxed_in": "r²SCAN", "starting_structure": "a calculated one from the Materials Project"}, "values": {"refractive_index_at_long_wavelengths": 1.73, "electronic_permittivity": 3.01, "refractive_index_at_589_nm": 1.76, "refractive_index_at_589_nm_by_polarisation": {"along a": 1.74, "along b": 1.79, "along c": 1.75}, "birefringence_at_long_wavelengths": 0.046, "birefringence_at_589_nm": 0.049, "abbe_number": 39, "onset_of_direct_absorption_at_1_per_μm_eV": 5.79, "onset_above_band_gap_eV": 0.03, "onset_of_direct_absorption_at_10_per_μm_eV": 6.04, "direct_absorption_at_589_nm_per_μm": 0, "efficiency_of_an_ideal_solar_cell_0.5_μm_thick_by_direct_absorption_percent": 0.0}, "ground_state": {"method": "r²SCAN", "program": "dft", "energy_above_hull_meV_per_atom": 22, "magnetic_order": "none"}, "notes_on_the_results": {"notes": ["Every transition is moved up by 1.12 eV, which makes the least direct gap 5.76 eV, as in HSE06. That is also its band gap.", "The transition across r²SCAN's least direct gap, at the zone-boundary point k = (0, 0, 1), is weak: its Kane energy 2|p|²/m is 0.16 eV, as a mean over polarisations (0.48 along a, 0.00 along b and 0.00 along c). The first transition at that point whose mean Kane energy is 1 eV or more lies 0.48 eV higher.", "Some polarisation reaches 1 per μm at 5.76 eV, and at 5.85 eV all of them do, a spread of 0.09 eV. By axis, it is first reached at 5.76 eV along a, 5.85 eV along b and 5.79 eV along c.", "Up to 13 eV, the mean ε₂, smoothed by 0.1 eV, has peaks of 4.6 at 6.4 eV and 4.6 at 9.5 eV."]}, "run_times": {"this_property": ["HSE06 single point with band energies (52 atoms, 16 k-points, bands at 4 k-points): 56 s on 32 vCPUs (AMD EPYC).", "r²SCAN single point with independent-particle optics (52 atoms, 24 k-points, 12-point k-mesh for the optics, 390 bands, k·p interpolation between the k-points): 69 s on 16 vCPUs (AMD EPYC).", "r²SCAN single point with independent-particle optics (52 atoms, 24 k-points, 1 k-point for the optics, 139 empty bands): 41 s on 16 vCPUs (AMD EPYC).", "Together these used 59 vCPU-minutes."]}}